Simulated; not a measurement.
{"formula": "CaMg2Zn10", "space_group": "Fmmm", "property": "electric field gradients and quadrupole couplings", "method": {"name": "r²SCAN", "program": "dft", "known_error": "In our tests on 74 crystals, 83 quadrupole couplings of various elements lay typically 10% from the measured ones, and within 25% four times in five, though small ones can be far off."}, "notes": ["The gradients are for atoms at rest. Vzz is the tensor's principal value of largest size. A coupling is the size of eQVzz/h, for the isotope's tabulated quadrupole moment Q (Stone, IAEA, INDC(NDS)-0833, 2021). A site's number counts its element's sites in the structure's order."], "caution": "Some of these results are doubtful; see the notes after them.", "structure": {"cell": {"a": 5.462, "b": 12.302, "c": 12.887}, "sites": [["Ca", "4a", 0, 0, 0], ["Mg", "8d", 0.25, 0, 0.25], ["Zn", "8e", 0.25, 0.25, 0], ["Zn", "16m", 0, 0.1101, 0.396], ["Zn", "16m", 0, 0.1845, 0.1719]], "relaxed_in": "r²SCAN", "starting_structure": "a calculated one from the Alexandria database"}, "values": {"sites": {"Ca": {"Vzz_1e21_V_per_m2": 0.86, "asymmetry": 0.01, "isotope": "43Ca", "quadrupole_coupling_size_MHz": 0.853, "highest_NQR_line_MHz": 0.183}, "Mg": {"Vzz_1e21_V_per_m2": 0.61, "asymmetry": 0.78, "isotope": "25Mg", "quadrupole_coupling_size_MHz": 2.92, "highest_NQR_line_MHz": 0.8}, "Zn1": {"Vzz_1e21_V_per_m2": -1.83, "asymmetry": 0.76, "Vzz_axis": "at 36° to its shortest bond (to Zn)", "isotope": "67Zn", "quadrupole_coupling_size_MHz": 5.41, "highest_NQR_line_MHz": 1.49}, "Zn2": {"Vzz_1e21_V_per_m2": -2.33, "asymmetry": 0.33, "Vzz_axis": "at 33° to its shortest bond (to Zn)", "isotope": "67Zn", "quadrupole_coupling_size_MHz": 6.88, "highest_NQR_line_MHz": 2.02}, "Zn3": {"Vzz_1e21_V_per_m2": 3.2, "asymmetry": 0.33, "Vzz_axis": "along a", "isotope": "67Zn", "quadrupole_coupling_size_MHz": 9.44, "highest_NQR_line_MHz": 2.77}}}, "ground_state": {"method": "r²SCAN", "program": "dft", "energy_above_hull_meV_per_atom": 117, "magnetic_order": "none"}, "notes_on_the_results": {"notes": ["At Ca and Mg, a coarser mesh of k-points may change the gradient by up to a quarter, or by 0.04 × 10²¹ V/m² where it is small."]}, "run_times": {"this_property": ["r²SCAN single point with electric field gradients, 2 runs (13 atoms): 14 s (384 k-points) and 15 s (864 k-points) on 16 vCPUs."]}}